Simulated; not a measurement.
{"formula": "Sc4CoPt2", "space_group": "R-3m", "property": "magnetic moments under pressure", "method": {"name": "r²SCAN, from cells of slightly less and more volume with the shape and atoms relaxed, at 0 K", "program": "dft", "known_error": "In our tests of r²SCAN on three strongly magnetic metals, the net moment's fall with pressure was within 12% of the measured one in two of them, but three times too small in YFe₂, and in 29 crystals whose d ln m/d ln V was 1 or more, another meta-GGA found no magnetic order in half, and typically differed by a factor of two in the rest."}, "notes": ["The values leave out spin–orbit coupling.", "The remaining notes are on the crystal's structure and ground state.", "r²SCAN puts the magnetic metals Cr, Fe and Co too low in energy beside many of their compounds, so one that has been made can seem unstable, most of all where that element is among its competing phases.", "r²SCAN can give a metal moments that are too large, or that the real one lacks, and can choose the wrong order."], "values": {"log_moment_slope_with_log_volume": 2.22, "hydrostatic_bulk_modulus_GPa": 111}, "structure": {"cell": {"a": 4.548, "c": 22.213}, "sites": [["Sc", "6c", 0, 0, 0.125], ["Sc", "6c", 0, 0, 0.3759], ["Co", "3a", 0, 0, 0], ["Pt", "6c", 0, 0, 0.2516]], "relaxed_in": "r²SCAN", "starting_structure": "a calculated one from the Alexandria database"}, "ground_state": {"method": "r²SCAN", "program": "dft", "energy_above_hull_meV_per_atom": 27, "magnetic_order": "antiferromagnetic"}, "notes_on_the_results": {"notes": ["With 2% less and more volume (steps of 0.02 in ln V), and the shape and atoms relaxed, in the same magnetic order, the pressure changes by +2.30 and −2.12 GPa, which is a bulk modulus of 111 GPa. Each 1% of volume changes a by 0.31% and c by 0.37%.", "The integral of the spin density's size, which is 0.30 μB per atom, changes by −4.58% when squeezed and by +4.28% when stretched, so d ln m/d ln V is 2.22."]}, "run_times": {"this_property": ["r²SCAN relaxation in a fixed cell, 7 runs (14 atoms, 336 k-points, spin-polarised): from 34 s (1 step) to 65 s (4 steps) on 16 vCPUs (AMD EPYC), summing to 5.7 min."]}}